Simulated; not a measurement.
{"formula": "CaNi2O4", "space_group": "Pbcm", "property": "orbital make-up of the electronic states", "method": {"name": "r²SCAN+U (U = 2.4 eV on Ni), with Löwdin's projections of the states", "program": "our DFT code", "known_error": "In our tests on eleven compounds of Cr to Ni, VASP's U, which acts on other orbitals than our DFT code's, gave the d states 1 to 9 points more of the valence edge, in one made the lowest empty state another band's, and moved the d states' centre up by up to 0.4 eV and the anion's p down by up to 0.6 in the five where those were compared, while another choice of orbitals often changes a share by 10 to 60% of itself."}, "notes": ["Our DFT code projects the states on free atoms' orbitals, made orthogonal by Löwdin's method, and our own script averages over energy, so counts and shares are approximate.", "A shell's centre is the mean energy of the middle 80% of its filled states, over all its element's atoms, and its marks are the means around their 10% and 90% points. Its count includes its share of the bonds, so a formally empty shell has one too.", "What a shell has below the lowest energy that is counted, as in the 2s bands of N, O and F, is left out, so its count can be short.", "Energies are from the valence-band top, and states are counted down to −12 eV. A shell may have gaps between its marks, so its centre is a mean and needn't be a level. Weight in a distant band can pull a mark far out, and the centre too.", "The U lowers the filled states of the shell that it acts on and raises the empty ones, so these figures depend on its size.", "The shares of the highest filled and the lowest empty state are means over any states that are degenerate with them. Those within 0.3 eV can differ, since a flatter band nearby can outweigh that state.", "The rest of the states lies in shells that aren't named, such as most elements' outer s, or in no orbital, as between the atoms. Most metals' empty p shells aren't projected on, so their neighbours' counts and shares take in part of that weight.", "The empty d shell of Ca is projected on for the shares, and not for the counts.", "The d shell of Ca is wide enough to take in part of the neighbours' states, so its weight in the filled states can be too high.", "The remaining notes are on the crystal's structure and ground state.", "In our tests on oxides, the gap in r²SCAN with a U missed measured ones by 0.5 eV on average, and was about as often too wide as too narrow.", "r²SCAN+U can choose the wrong magnetic order, or give one to a crystal that really has none."], "caution": "The crystal's structure or ground state is in some doubt; see the notes after the results.", "structure": {"cell": {"a": 3.079, "b": 9.678, "c": 9.485}, "sites": [["Ca", "4d", 0.2094, 0.1465, 0.25], ["Ni", "8e", 0.269, 0.6091, 0.5691], ["O", "4c", 0.1241, 0.25, 0], ["O", "4d", 0.2899, 0.8139, 0.25], ["O", "8e", 0.2793, 0.5205, 0.1063]], "relaxed_in": "r²SCAN+U (U = 2.4 eV on Ni)", "starting_structure": "a calculated one from the Materials Project"}, "values": {"filled_shells": {"Ni 3d": {"electrons_per_atom": 8.0, "centre_eV": -3.64, "lower_mark_eV": -5.7, "upper_mark_eV": -1.3}, "O 2p": {"electrons_per_atom": 5.1, "centre_eV": -2.91, "lower_mark_eV": -5.6, "upper_mark_eV": -0.7}}, "shares_within_0.3_eV_of_the_valence_band_top_percent": {"O 2p": 75, "Ni 3d": 21, "Ca 3d": 2, "the rest": 2}, "shares_within_0.3_eV_of_the_conduction_band_bottom_percent": {"O 2p": 54, "Ni 3d": 39, "Ca 3d": 1, "the rest": 5}, "shares_of_the_highest_filled_state_percent": {"O 2p": 76, "Ni 3d": 21, "the rest": 2}, "shares_of_the_lowest_empty_state_percent": {"O 2p": 49, "Ni 3d": 43, "Ca 3d": 2, "the rest": 7}, "other_spins_edge_below_the_valence_band_top_eV": 0.29, "other_spins_edge_above_the_conduction_band_bottom_eV": 1.67, "top_and_bottom_have_opposite_spins": false}, "ground_state": {"method": "r²SCAN+U", "program": "our DFT code", "energy_above_hull_meV_per_atom": 29, "magnetic_order": "ferromagnetic"}, "notes_on_the_results": {"notes": ["The remaining notes are on the crystal's structure and ground state.", "Another structure of this formula, one from the Materials Project in space group Pnma, lies 19 meV per atom below the crystal.", "The electrons with a U may settle in several states, and this is the lowest that a search found in this cell."]}, "run_times": {"this_property": ["Our DFT code, r²SCAN+U single point with density of states, 2 runs (28 atoms, 90 k-points, 648-point k-mesh for the density of states, spin-polarised): 2.0 to 2.1 min each on 16 vCPUs (AMD EPYC).", "Of these, the runs added for the analysis of the shells (methods run: r²SCAN+U) used 32 vCPU-minutes.", "Of these, the runs added for the analysis of the band edges (methods run: r²SCAN+U) used 34 vCPU-minutes.", "A calculation may also rest on runs that weren't added for it."]}}